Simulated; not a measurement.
{"material": "amorphous Si₂Ta₂O₉ on Si₃Ge", "family": "amorphous insulators on silicon, germanium and other cubic channels", "design": {"channel": "Si3Ge", "host": "Ta", "guest": "Si", "share": 0.5, "nitrogen": 0}, "what": "one periodic stack of amorphous Si₂Ta₂O₉ and Si₃Ge(001), with two interfaces", "formula": "Ta18Ge24O97Si82", "method": "A stack is periodic, with two abrupt interfaces on Si₃Ge(001), and has no native oxide, interlayer, hydrogen or fixed charge. The insulator has just enough extra anions to take the electrons of the faces' cut bonds. The channel is an unstrained, ordered cell of eight atoms, and not a random alloy. The insulator was melted and quenched between the faces by the learned potential PET-MAD, with every mass set to 25 u, under restraints that keep the channel whole, its back bonds free of anions, the anions apart and the film unpolarised. Then r²SCAN relaxed it for up to about eight steps at one k-point, with the channel's inner planes held, and lined up the two sides by the potentials at their atoms. The insulator's edges are medians over 6 cells of the glass alone, which PET-MAD quenched and r²SCAN relaxed. They are from PBE0 with 1/ε∞ of exact exchange, in one snapshot of PET-MAD's zero-point and 300 K vibrations. The channel's edges are HSE06's at r²SCAN's lattice, with the valence edge raised as spin–orbit coupling raises r²SCAN's. The code is our DFT code, but for the channel's lattice and spin–orbit shift and the glass's ε∞, which are VASP's.", "check_against_measurements": {"summary": "This method failed its check, against internal photoemission from one group on 12 channels and photoemission from seven groups on silicon. Between channels, a change in the insulator's conduction edge over the channel's valence edge was 0.68 eV off (root mean square), where 0.5 was allowed and predicting no change gives 0.70. A change of insulator was 0.69 eV off for electrons, against 0.64, and 0.87 for holes, against 0.92. Without silica, both were about twice as far off as predicting no change. Against internal photoemission, the conduction edges of insulators other than silica lay 0.5 eV too low on silicon, on average, and 0.5 eV too high on germanium. Barriers for holes were 0.7 eV too high on average, and Al₂O₃'s and HfO₂'s on silicon 0.9 to 2.3 eV too high. Nine of the alloy channels weren't compared, SiGe among them. The channel's gap, which the barrier for electrons subtracts, is unchecked, as are the density, the permittivity and the bonds.", "properties": {}}, "caveats": ["The potential feels no long-range field, and it sets where the ions near the interface end up, and so the interface's dipole. Melting eight pairs again in r²SCAN moved their mean barriers by up to 0.7 eV, and the standard errors leave that out.", "A stack has a gap if r²SCAN gives it over 0.3 eV at its one k-point. The others are averaged in, and the mean is unsound if they are the majority.", "By our own rule, a cell is partly crystallised if its cations' strongest Bragg peak is over half a perfect crystal's. Glassy ones have 0.15 to 0.4 of it, and some lie between.", "The hybrid's gaps of these glasses can miss those of real films by about 2 eV either way. Silica's is 9.9 eV against a measured 8.9 (Afanas'ev and Stesmans, 2000)."], "against_photoemission": "This very pair wasn't compared. In the check's Si₀.₆Hf₀.₄O₂ on Si, the insulator's conduction edge over the channel's valence edge is 0.28 eV above one group's measured value, and the barrier for holes is 1.22 eV above one group's measured value. In the check's SiO₂ on Si, the insulator's conduction edge over the channel's valence edge is 0.11 eV below the median of 3 series of measurements (whose values span 0.2 eV), and the barrier for holes is 1.13 eV above the median of 5 series of measurements (whose values span 0.5 eV). In the check's Ta₂O₅ on Si, the barrier for holes is 0.53 eV above one group's measured value. This design may miss by another amount.", "this_stack": {"electron_barrier_ev": 0.546, "hole_barrier_ev": 5.297, "r2scan_gap_at_one_k_point_ev": 0.075}, "mean_of_all_stacks": {"electron_barrier_ev": 1.018, "hole_barrier_ev": 4.824, "percent_with_a_gap": 60.0}, "partly_crystallised": false, "strongest_bragg_peak_of_the_cations": 0.357, "mean_atom_of_the_channel_faces": {"bonds_to_insulator_anions": 2.062, "bonds_to_insulator_cations": 0.0, "bonds_along_the_face": 0.0, "share_with_under_four_bonds": 0.062}, "largest_force_left_ev_angstrom": 0.071, "quench_ps": 13.8, "structure_from_learned_potential": {"lattice_angstrom": [[10.99, 0.0, 0.0], [0.0, 10.99, 0.0], [0.0, 0.0, 32.351]], "sites_fractional": [["Si", 0.0224, 0.0194, 0.4291], ["Si", 0.2269, 0.2237, 0.4278], ["Si", 0.0263, 0.529, 0.4238], ["Si", 0.243, 0.7199, 0.4192], ["Si", 0.5262, 0.0234, 0.4224], ["Si", 0.7403, 0.2193, 0.4329], ["Si", 0.529, 0.5243, 0.4272], ["Si", 0.7317, 0.73, 0.427], ["Ge", 0.1222, 0.3702, 0.3851], ["Si", 0.3768, 0.1299, 0.384], ["Ge", 0.1272, 0.875, 0.385], ["Si", 0.3863, 0.6166, 0.3799], ["Ge", 0.6328, 0.3675, 0.3883], ["Si", 0.8779, 0.1235, 0.3854], ["Ge", 0.6275, 0.872, 0.383], ["Si", 0.8779, 0.6303, 0.3836], ["Si", 0.997, 0.2483, 0.3411], ["Ge", 0.2531, 0.0014, 0.3407], ["Si", 0.9998, 0.7537, 0.3405], ["Ge", 0.2509, 0.4942, 0.3398], ["Si", 0.501, 0.2548, 0.3415], ["Ge", 0.7554, 0.0001, 0.3404], ["Si", 0.5009, 0.751, 0.3392], ["Ge", 0.7518, 0.4989, 0.3417], ["Si", 0.1236, 0.1264, 0.2972], ["Si", 0.3764, 0.3736, 0.2972], ["Si", 0.1236, 0.6264, 0.2972], ["Si", 0.3764, 0.8736, 0.2972], ["Si", 0.6236, 0.1264, 0.2972], ["Si", 0.8764, 0.3736, 0.2972], ["Si", 0.6236, 0.6264, 0.2972], ["Si", 0.8764, 0.8736, 0.2972], ["Si", 0.9986, 0.0014, 0.2557], ["Si", 0.2514, 0.2486, 0.2557], ["Si", 0.9986, 0.5014, 0.2557], ["Si", 0.2514, 0.7486, 0.2557], ["Si", 0.4986, 0.0014, 0.2557], ["Si", 0.7514, 0.2486, 0.2557], ["Si", 0.4986, 0.5014, 0.2557], ["Si", 0.7514, 0.7486, 0.2557], ["Ge", 0.1236, 0.3736, 0.2133], ["Si", 0.3764, 0.1264, 0.2133], ["Ge", 0.1236, 0.8736, 0.2133], ["Si", 0.3764, 0.6264, 0.2133], ["Ge", 0.6236, 0.3736, 0.2133], ["Si", 0.8764, 0.1264, 0.2133], ["Ge", 0.6236, 0.8736, 0.2133], ["Si", 0.8764, 0.6264, 0.2133], ["Si", 0.9986, 0.2486, 0.1699], ["Ge", 0.2514, 0.0014, 0.1699], ["Si", 0.9986, 0.7486, 0.1699], ["Ge", 0.2514, 0.5014, 0.1699], ["Si", 0.4986, 0.2486, 0.1699], ["Ge", 0.7514, 0.0014, 0.1699], ["Si", 0.4986, 0.7486, 0.1699], ["Ge", 0.7514, 0.5014, 0.1699], ["Si", 0.1236, 0.1264, 0.1274], ["Si", 0.3764, 0.3736, 0.1274], ["Si", 0.1236, 0.6264, 0.1274], ["Si", 0.3764, 0.8736, 0.1274], ["Si", 0.6236, 0.1264, 0.1274], ["Si", 0.8764, 0.3736, 0.1274], ["Si", 0.6236, 0.6264, 0.1274], ["Si", 0.8764, 0.8736, 0.1274], ["Si", 0.9993, 0.9993, 0.0877], ["Si", 0.252, 0.252, 0.0862], ["Si", 0.9961, 0.5057, 0.0872], ["Si", 0.2505, 0.7575, 0.0851], ["Si", 0.4955, 0.0037, 0.0839], ["Si", 0.7456, 0.2491, 0.0863], ["Si", 0.5014, 0.5005, 0.0858], ["Si", 0.7528, 0.7479, 0.0839], ["Ge", 0.1219, 0.3799, 0.0474], ["Si", 0.3684, 0.1333, 0.0407], ["Ge", 0.1025, 0.8654, 0.0422], ["Si", 0.397, 0.6444, 0.0462], ["Ge", 0.611, 0.3628, 0.0421], ["Si", 0.8456, 0.0935, 0.05], ["Ge", 0.6379, 0.886, 0.0424], ["Si", 0.885, 0.6277, 0.0407], ["Si", 0.0158, 0.2935, 0.9911], ["Ge", 0.1875, 0.0466, 0.006], ["Si", 0.018, 0.6863, 0.9849], ["Ge", 0.2494, 0.5247, 0.0137], ["Si", 0.5227, 0.2144, 0.9943], ["Ge", 0.7584, 0.0071, 0.9883], ["Si", 0.5064, 0.7692, 0.9971], ["Ge", 0.7759, 0.4596, 0.0066], ["O", 0.095, 0.9925, 0.8099], ["O", 0.1367, 0.6256, 0.4334], ["O", 0.257, 0.9503, 0.4984], ["O", 0.3104, 0.6606, 0.9215], ["O", 0.1666, 0.1624, 0.5467], ["O", 0.305, 0.4345, 0.9693], ["O", 0.0235, 0.9813, 0.8954], ["O", 0.0508, 0.2446, 0.7961], ["O", 0.3255, 0.7134, 0.6745], ["O", 0.6506, 0.3388, 0.673], ["O", 0.3033, 0.8801, 0.8973], ["O", 0.9703, 0.4849, 0.4668], ["Ta", 0.04, 0.0981, 0.8532], ["O", 0.787, 0.8532, 0.555], ["O", 0.6263, 0.1204, 0.4391], ["O", 0.9726, 0.4817, 0.7791], ["O", 0.4524, 0.8264, 0.8016], ["Ta", 0.5742, 0.5303, 0.7618], ["O", 0.0113, 0.8207, 0.9617], ["O", 0.2857, 0.6978, 0.8441], ["Si", 0.0865, 0.2644, 0.5729], ["O", 0.4697, 0.9575, 0.4637], ["O", 0.3356, 0.3692, 0.8738], ["Ta", 0.7293, 0.873, 0.6117], ["O", 0.2506, 0.0295, 0.9552], ["O", 0.6075, 0.9393, 0.7481], ["O", 0.1843, 0.3189, 0.6059], ["Si", 0.5879, 0.8339, 0.7821], ["Ta", 0.9584, 0.6212, 0.6366], ["Ta", 0.0258, 0.8559, 0.7799], ["O", 0.5732, 0.1164, 0.6933], ["Ta", 0.1852, 0.9945, 0.5473], ["Ta", 0.767, 0.4771, 0.8555], ["O", 0.618, 0.7022, 0.7616], ["O", 0.6945, 0.621, 0.8868], ["Si", 0.317, 0.2383, 0.8523], ["O", 0.4072, 0.3016, 0.6411], ["O", 0.3072, 0.2475, 0.803], ["O", 0.4973, 0.2384, 0.9442], ["O", 0.5565, 0.8585, 0.5975], ["O", 0.1328, 0.7291, 0.7839], ["Ta", 0.4878, 0.2674, 0.6912], ["O", 0.8347, 0.3335, 0.8199], ["O", 0.6716, 0.8543, 0.8238], ["O", 0.7862, 0.793, 0.4691], ["O", 0.7199, 0.5003, 0.9558], ["O", 0.189, 0.1719, 0.8673], ["Si", 0.2733, 0.6537, 0.6321], ["O", 0.6817, 0.9094, 0.6687], ["O", 0.1258, 0.6709, 0.6351], ["Si", 0.3199, 0.3771, 0.6085], ["O", 0.6259, 0.4768, 0.8115], ["O", 0.8538, 0.8075, 0.9037], ["Ta", 0.3427, 0.4093, 0.505], ["Si", 0.1016, 0.0072, 0.6923], ["O", 0.9744, 0.9537, 0.4718], ["O", 0.4368, 0.1627, 0.8674], ["O", 0.0613, 0.1523, 0.9928], ["O", 0.5857, 0.7019, 0.9603], ["O", 0.6906, 0.3471, 0.8802], ["O", 0.7865, 0.4941, 0.53], ["Ta", 0.8843, 0.6027, 0.7494], ["O", 0.6282, 0.6293, 0.4404], ["Si", 0.5816, 0.969, 0.6992], ["O", 0.2857, 0.2811, 0.4707], ["Si", 0.9417, 0.3364, 0.783], ["O", 0.6625, 0.1158, 0.8927], ["O", 0.807, 0.0257, 0.611], ["O", 0.3575, 0.2119, 0.7219], ["O", 0.9706, 0.5896, 0.9493], ["O", 0.4404, 0.8195, 0.5283], ["O", 0.8651, 0.0892, 0.8285], ["Si", 0.357, 0.9406, 0.9393], ["O", 0.8818, 0.7702, 0.7596], ["O", 0.4052, 0.59, 0.7709], ["O", 0.837, 0.7459, 0.6305], ["Si", 0.0229, 0.4813, 0.9201], ["O", 0.8736, 0.3033, 0.7397], ["Si", 0.4212, 0.8376, 0.5773], ["Ta", 0.3183, 0.7251, 0.7878], ["O", 0.8712, 0.322, 0.9993], ["O", 0.968, 0.5685, 0.5843], ["O", 0.0109, 0.0173, 0.6531], ["O", 0.3801, 0.372, 0.5623], ["O", 0.8806, 0.4652, 0.6524], ["O", 0.3087, 0.5122, 0.6277], ["O", 0.2977, 0.8341, 0.742], ["Ta", 0.7926, 0.7647, 0.8506], ["O", 0.9272, 0.8405, 0.8306], ["O", 0.0969, 0.7572, 0.8898], ["O", 0.8609, 0.2034, 0.6628], ["O", 0.1531, 0.5028, 0.8994], ["O", 0.1273, 0.1204, 0.4422], ["O", 0.0251, 0.3609, 0.5438], ["Ta", 0.9416, 0.5076, 0.5249], ["O", 0.3241, 0.7584, 0.4599], ["O", 0.2261, 0.5135, 0.5102], ["O", 0.5013, 0.514, 0.9178], ["O", 0.9672, 0.6177, 0.7012], ["Si", 0.2443, 0.7487, 0.8888], ["O", 0.8116, 0.2595, 0.4715], ["Ta", 0.8107, 0.3487, 0.6863], ["O", 0.3194, 0.9501, 0.5818], ["Si", 0.3235, 0.8497, 0.6936], ["O", 0.9146, 0.4744, 0.8846], ["O", 0.6298, 0.117, 0.9954], ["O", 0.3967, 0.8485, 0.9764], ["Si", 0.622, 0.5843, 0.9324], ["O", 0.1751, 0.3891, 0.7359], ["O", 0.1569, 0.6443, 0.9929], ["Si", 0.5203, 0.1364, 0.9076], ["Ta", 0.7887, 0.1989, 0.8642], ["O", 0.0435, 0.3585, 0.9471], ["O", 0.3456, 0.7233, 0.5953], ["O", 0.2209, 0.9382, 0.6742], ["Si", 0.9969, 0.844, 0.9125], ["O", 0.932, 0.2071, 0.8916], ["O", 0.453, 0.9119, 0.6857], ["O", 0.9714, 0.6914, 0.5146], ["O", 0.817, 0.6203, 0.8189], ["Si", 0.9166, 0.1066, 0.6302], ["Ta", 0.3258, 0.4884, 0.916], ["Ta", 0.2066, 0.2439, 0.7535], ["O", 0.9856, 0.1818, 0.5955], ["O", 0.0399, 0.9149, 0.5509], ["Si", 0.3781, 0.8678, 0.4863], ["O", 0.5128, 0.3981, 0.7313], ["O", 0.1256, 0.1337, 0.7153], ["Ta", 0.9015, 0.8388, 0.5106], ["O", 0.7417, 0.516, 0.7318], ["O", 0.4824, 0.0066, 0.9266], ["O", 0.4631, 0.481, 0.4709], ["O", 0.039, 0.9201, 0.7266]]}, "structure_after_r2scan": {"lattice_angstrom": [[10.99, 0.0, 0.0], [0.0, 10.99, 0.0], [0.0, 0.0, 32.351]], "sites_fractional": [["Si", 0.0206, 0.0199, 0.427], ["Si", 0.2234, 0.2252, 0.4266], ["Si", 0.0225, 0.528, 0.42], ["Si", 0.2367, 0.7212, 0.417], ["Si", 0.524, 0.0233, 0.4213], ["Si", 0.7383, 0.2185, 0.4318], ["Si", 0.5214, 0.5268, 0.4263], ["Si", 0.7267, 0.7287, 0.4241], ["Ge", 0.1206, 0.3694, 0.3836], ["Si", 0.3751, 0.1311, 0.3842], ["Ge", 0.1243, 0.8766, 0.3836], ["Si", 0.3825, 0.6191, 0.3793], ["Ge", 0.628, 0.3686, 0.3892], ["Si", 0.8752, 0.1236, 0.385], ["Ge", 0.624, 0.873, 0.3818], ["Si", 0.874, 0.6301, 0.3819], ["Si", 0.9953, 0.2461, 0.3402], ["Ge", 0.2532, 0.0026, 0.3401], ["Si", 0.9983, 0.7532, 0.3396], ["Ge", 0.2504, 0.4944, 0.3391], ["Si", 0.5002, 0.2547, 0.3414], ["Ge", 0.755, 0.0002, 0.3396], ["Si", 0.4995, 0.7499, 0.3384], ["Ge", 0.7483, 0.4971, 0.3412], ["Si", 0.1236, 0.1264, 0.2972], ["Si", 0.3764, 0.3736, 0.2972], ["Si", 0.1236, 0.6264, 0.2972], ["Si", 0.3764, 0.8736, 0.2972], ["Si", 0.6236, 0.1264, 0.2972], ["Si", 0.8764, 0.3736, 0.2972], ["Si", 0.6236, 0.6264, 0.2972], ["Si", 0.8764, 0.8736, 0.2972], ["Si", 0.9986, 0.0014, 0.2557], ["Si", 0.2514, 0.2486, 0.2557], ["Si", 0.9986, 0.5014, 0.2557], ["Si", 0.2514, 0.7486, 0.2557], ["Si", 0.4986, 0.0014, 0.2557], ["Si", 0.7514, 0.2486, 0.2557], ["Si", 0.4986, 0.5014, 0.2557], ["Si", 0.7514, 0.7486, 0.2557], ["Ge", 0.1236, 0.3736, 0.2133], ["Si", 0.3764, 0.1264, 0.2133], ["Ge", 0.1236, 0.8736, 0.2133], ["Si", 0.3764, 0.6264, 0.2133], ["Ge", 0.6236, 0.3736, 0.2133], ["Si", 0.8764, 0.1264, 0.2133], ["Ge", 0.6236, 0.8736, 0.2133], ["Si", 0.8764, 0.6264, 0.2133], ["Si", 0.9986, 0.2486, 0.1699], ["Ge", 0.2514, 0.0014, 0.1699], ["Si", 0.9986, 0.7486, 0.1699], ["Ge", 0.2514, 0.5014, 0.1699], ["Si", 0.4986, 0.2486, 0.1699], ["Ge", 0.7514, 0.0014, 0.1699], ["Si", 0.4986, 0.7486, 0.1699], ["Ge", 0.7514, 0.5014, 0.1699], ["Si", 0.1236, 0.1264, 0.1274], ["Si", 0.3764, 0.3736, 0.1274], ["Si", 0.1236, 0.6264, 0.1274], ["Si", 0.3764, 0.8736, 0.1274], ["Si", 0.6236, 0.1264, 0.1274], ["Si", 0.8764, 0.3736, 0.1274], ["Si", 0.6236, 0.6264, 0.1274], ["Si", 0.8764, 0.8736, 0.1274], ["Si", 0.0006, 0.9983, 0.0874], ["Si", 0.2528, 0.2514, 0.0857], ["Si", 0.9962, 0.5043, 0.0869], ["Si", 0.2502, 0.7573, 0.085], ["Si", 0.4954, 0.0017, 0.0836], ["Si", 0.7453, 0.25, 0.0856], ["Si", 0.5018, 0.499, 0.0856], ["Si", 0.7519, 0.7476, 0.0833], ["Ge", 0.1192, 0.3763, 0.0464], ["Si", 0.3668, 0.1291, 0.0397], ["Ge", 0.0986, 0.8591, 0.0418], ["Si", 0.3926, 0.6385, 0.0458], ["Ge", 0.6067, 0.3603, 0.0404], ["Si", 0.8423, 0.0901, 0.0515], ["Ge", 0.6316, 0.8807, 0.0407], ["Si", 0.8812, 0.6222, 0.0401], ["Si", 0.0128, 0.2882, 0.9905], ["Ge", 0.1849, 0.0406, 0.0068], ["Si", 0.0159, 0.6812, 0.9866], ["Ge", 0.2456, 0.5209, 0.0129], ["Si", 0.5191, 0.2093, 0.9934], ["Ge", 0.7574, 0.0062, 0.99], ["Si", 0.5002, 0.76, 0.9968], ["Ge", 0.7733, 0.4548, 0.0053], ["O", 0.0857, 0.9933, 0.8101], ["O", 0.1308, 0.626, 0.4307], ["O", 0.2564, 0.9579, 0.4986], ["O", 0.3118, 0.6529, 0.9144], ["O", 0.1601, 0.1544, 0.5525], ["O", 0.299, 0.4312, 0.9675], ["O", 0.0158, 0.9712, 0.8965], ["O", 0.0414, 0.2529, 0.7862], ["O", 0.3163, 0.7267, 0.6711], ["O", 0.6331, 0.3499, 0.6682], ["O", 0.2953, 0.8762, 0.8963], ["O", 0.9661, 0.481, 0.4629], ["Ta", 0.0244, 0.0882, 0.8556], ["O", 0.7826, 0.8529, 0.5518], ["O", 0.6256, 0.1175, 0.4384], ["O", 0.9585, 0.4825, 0.7723], ["O", 0.4457, 0.8282, 0.7965], ["Ta", 0.5645, 0.5311, 0.7588], ["O", 0.0033, 0.8121, 0.9611], ["O", 0.273, 0.7077, 0.8386], ["Si", 0.0766, 0.2642, 0.5729], ["O", 0.4679, 0.9538, 0.4622], ["O", 0.3274, 0.365, 0.8702], ["Ta", 0.7227, 0.8694, 0.6076], ["O", 0.2434, 0.0206, 0.955], ["O", 0.6015, 0.94, 0.744], ["O", 0.166, 0.3214, 0.6084], ["Si", 0.5828, 0.8347, 0.7783], ["Ta", 0.9514, 0.6197, 0.633], ["Ta", 0.0148, 0.8637, 0.7771], ["O", 0.5723, 0.1208, 0.6905], ["Ta", 0.1821, 0.9876, 0.5483], ["Ta", 0.7651, 0.4788, 0.8544], ["O", 0.6149, 0.7031, 0.7578], ["O", 0.6859, 0.6175, 0.8853], ["Si", 0.3012, 0.2324, 0.8511], ["O", 0.3919, 0.2996, 0.6398], ["O", 0.294, 0.2362, 0.8016], ["O", 0.4841, 0.2325, 0.9431], ["O", 0.5513, 0.8452, 0.5945], ["O", 0.1219, 0.7367, 0.7777], ["Ta", 0.4772, 0.2659, 0.6893], ["O", 0.8291, 0.3328, 0.8174], ["O", 0.6641, 0.8545, 0.8203], ["O", 0.7825, 0.7924, 0.4664], ["O", 0.7182, 0.4921, 0.9533], ["O", 0.1679, 0.1763, 0.8657], ["Si", 0.2647, 0.6543, 0.6311], ["O", 0.6726, 0.91, 0.6648], ["O", 0.1177, 0.6748, 0.633], ["Si", 0.3027, 0.3789, 0.6091], ["O", 0.6198, 0.482, 0.8081], ["O", 0.8492, 0.7974, 0.9011], ["Ta", 0.329, 0.4176, 0.5037], ["Si", 0.0896, 0.0234, 0.6893], ["O", 0.9731, 0.9529, 0.47], ["O", 0.4131, 0.1499, 0.8681], ["O", 0.059, 0.1474, 0.9923], ["O", 0.581, 0.6925, 0.9599], ["O", 0.6829, 0.3465, 0.8759], ["O", 0.7915, 0.4889, 0.5276], ["Ta", 0.8698, 0.6088, 0.7458], ["O", 0.6231, 0.6301, 0.4391], ["Si", 0.5754, 0.9725, 0.6954], ["O", 0.2764, 0.2857, 0.4703], ["Si", 0.9252, 0.3379, 0.7777], ["O", 0.6435, 0.1147, 0.8873], ["O", 0.796, 0.0248, 0.6072], ["O", 0.3528, 0.2047, 0.7207], ["O", 0.9681, 0.5829, 0.95], ["O", 0.4318, 0.8127, 0.5259], ["O", 0.8614, 0.0908, 0.826], ["Si", 0.3495, 0.9324, 0.9391], ["O", 0.8724, 0.7769, 0.7555], ["O", 0.3973, 0.5961, 0.7663], ["O", 0.829, 0.7429, 0.6269], ["Si", 0.0188, 0.4763, 0.9203], ["O", 0.8484, 0.3036, 0.7362], ["Si", 0.4151, 0.8252, 0.5751], ["Ta", 0.3093, 0.7312, 0.7829], ["O", 0.868, 0.3177, 0.9977], ["O", 0.967, 0.5666, 0.5812], ["O", 0.9991, 0.0294, 0.6499], ["O", 0.3566, 0.3811, 0.5622], ["O", 0.8727, 0.4643, 0.649], ["O", 0.2947, 0.5109, 0.6314], ["O", 0.2884, 0.8466, 0.7388], ["Ta", 0.7832, 0.7631, 0.8484], ["O", 0.916, 0.8422, 0.8275], ["O", 0.0908, 0.7499, 0.8884], ["O", 0.8366, 0.2043, 0.6597], ["O", 0.1475, 0.4979, 0.8984], ["O", 0.1244, 0.121, 0.4408], ["O", 0.0345, 0.3598, 0.5397], ["Ta", 0.9454, 0.5047, 0.5206], ["O", 0.3117, 0.7622, 0.4587], ["O", 0.2109, 0.5213, 0.5059], ["O", 0.4974, 0.5049, 0.9167], ["O", 0.9538, 0.6211, 0.6978], ["Si", 0.2381, 0.7458, 0.8856], ["O", 0.8069, 0.257, 0.4714], ["Ta", 0.7924, 0.3531, 0.6825], ["O", 0.3142, 0.9359, 0.5824], ["Si", 0.3126, 0.8632, 0.6903], ["O", 0.9107, 0.4712, 0.8838], ["O", 0.631, 0.1182, 0.989], ["O", 0.3895, 0.835, 0.9743], ["Si", 0.6174, 0.5762, 0.9317], ["O", 0.1928, 0.4022, 0.7353], ["O", 0.1581, 0.6403, 0.9895], ["Si", 0.505, 0.1296, 0.9069], ["Ta", 0.7741, 0.1975, 0.8616], ["O", 0.0383, 0.35, 0.9454], ["O", 0.3425, 0.7073, 0.5922], ["O", 0.2076, 0.9504, 0.6717], ["Si", 0.9901, 0.8318, 0.9125], ["O", 0.9126, 0.197, 0.892], ["O", 0.4423, 0.9251, 0.6819], ["O", 0.9683, 0.6889, 0.5107], ["O", 0.8149, 0.6211, 0.8163], ["Si", 0.8987, 0.1124, 0.627], ["Ta", 0.3213, 0.4805, 0.9141], ["Ta", 0.1991, 0.2524, 0.7511], ["O", 0.9612, 0.1958, 0.5927], ["O", 0.0388, 0.9059, 0.5493], ["Si", 0.3714, 0.8692, 0.4846], ["O", 0.5048, 0.3938, 0.7302], ["O", 0.1183, 0.1548, 0.7083], ["Ta", 0.8979, 0.8367, 0.507], ["O", 0.729, 0.5197, 0.7265], ["O", 0.4754, 0.9984, 0.9264], ["O", 0.4538, 0.4852, 0.4703], ["O", 0.0275, 0.9431, 0.7257]]}, "definitions": "The barrier for holes is the channel's valence edge less the insulator's, and that for electrons is the insulator's conduction edge less the channel's. By our own rule, the glass's valence edge passes over one filled level for every 20 anions, which in oxides usually puts it 0.2 to 0.7 eV under the highest, and with nitrogen can put it further. Its conduction edge passes over up to as many empty levels that are spread over fewer than ten atoms.", "run_times": ["r²SCAN and HSE06 on the channel's crystal in our DFT code (8 atoms): 120 s on 16 vCPUs (Intel Xeon).", "melt, quench and vibrations of the glass with PET-MAD, 6 runs (104 atoms): 1,718 to 2,191 s each on 4 vCPUs (AMD EPYC).", "r²SCAN relaxation of the glass in our DFT code, 6 runs (104 atoms): 182 to 539 s each on 16 vCPUs (AMD EPYC, Intel Xeon).", "levels of the glass in our DFT code, once with HSE06 and twice with dielectric-dependent PBE0, 6 runs (104 atoms): 229 to 577 s each on 16 vCPUs (AMD EPYC, Intel Xeon).", "melt and quench of the insulator on the channel with PET-MAD, 10 runs (221 atoms): 585 to 1,958 s each on 16 vCPUs (AMD EPYC, Intel Xeon).", "r²SCAN relaxation of the stack in our DFT code, 10 runs (221 atoms): 124 to 564 s each on 16 vCPUs (AMD EPYC, Intel Xeon)."]}